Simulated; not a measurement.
{"title": "Te in place of Si, by its depth in H-covered Si(111)", "sort": "surface segregation", "process": "epitaxy on Si from the vapour, or its doping, pretreatment or contamination", "equation": "Te (deep) + Si (shallow) → Te (shallow) + Si (deep)", "surface": "H-covered Si(111): unreconstructed. Each dangling bond bears H.", "series": [{"series": "surface segregation, as the dopant changes (crystal: Si; face: (111); cover: H)", "what_changes": "the dopant", "here": "Te"}, {"series": "surface segregation, as the face changes (dopant: Te; crystal: Si; cover: H)", "what_changes": "the face", "here": "(111)"}, {"series": "surface segregation, as the crystal changes (dopant: Te; face: (111); cover: H)", "what_changes": "the crystal", "here": "Si"}], "method": {"slab": "The slab has 12 atomic layers, and was built at the bulk's r²SCAN+rVV10 lattice constants. Its lowest two layers are held, as is the underside's ending of H. The top's reconstruction and cover were chosen, and weren't tested against others. The dopant was relaxed from the lattice's sites, and from those with four neighbours in the lattice also with one bond stretched. No other form, such as an interstitial, was searched for. For this record DFT relaxed all but the 27 held atoms of the slab's 126 (Si₁₀₇H₁₈Te), in a periodic cell of 11.53 by 11.53 Å at 120° (1.15 nm²) that is 32.5 Å high.", "dft": "Plane-wave PAW DFT in our DFT code, with a cutoff of 510 eV (around which the plane waves fade out), a 2×2 mesh of k-points shifted from Γ by 0.5 and 0.5 of a step, Gaussian smearing of 0.02 eV and a dipole correction. Each gas is one molecule in a box, at the same cutoff. Structures were converged on r²SCAN+rVV10's own forces, to 0.03 eV/Å unless a doubt says otherwise, by our optimiser, in which a learned potential only chooses the next point. Each energy is then a single point with a search for lower electronic states, magnetic ones included. The values in HSE06-D3(BJ), rev-vdW-DF2 and RPBE are such single points on r²SCAN+rVV10's structures, and not those methods' own minima or saddles. RPBE has no dispersion term, so can put a state that dispersion binds, as it does a large adsorbed molecule, far too high.", "search": "Each slab was relaxed by DFT from the built lattice, with no search for rebuilt forms, so a lower form may exist.", "warnings": "The optimiser's points go through the program's interface for dynamics, which can warn of a trajectory's energy whenever the search jumps to an unrelated structure. A real change of electronic state at a given structure shows against its single point, and is then listed as a doubt."}, "known_errors": ["This sort of step missed our check against measurements. Against 6 measured segregation enthalpies on Si(001) and Ge(001), r²SCAN+rVV10 was off by 0.29 eV on average (53% of their mean size), and too low in 4. On the same structures the error was 0.30 eV (53%) in HSE06-D3(BJ), 0.26 eV (47%) in rev-vdW-DF2, 0.28 eV (51%) in RPBE. Of 9 differences over 0.3 eV between those cases, r²SCAN+rVV10 had the right sign in 8, and was off by 0.39 eV (72%) on average. The references are all one laboratory's, from growth that may not have reached equilibrium, and no compound was checked.", "On our structures, mostly of non-metals, VASP's single points repeated 133 of r²SCAN+rVV10's barriers to 0.008 eV on average (1% of their mean size), and 159 reaction energies to 0.012 eV (1%). A finer k-mesh moved such values by under 0.01 eV on average (under 1%), and by 0.17 eV at most.", "Segregation energies can depend more on the k-mesh than that average, where the dopant gives a carrier. A dopant can also give its carrier to the surface's own states, and its energy then needn't have levelled off by the deep reference's layer.", "Energies are electronic ones, extrapolated to no smearing, with no zero-point, thermal or entropy terms and no spin–orbit coupling. They hold for this slab and coverage, and the slab's size wasn't varied for this case."], "doubts": ["Some of these results are doubtful; see the notes after them."], "values": [{"quantity": "segregation energy to the top atomic layer", "definition": "The neutral slab's energy with the Te atom there, less that with it in the eighth atomic layer, so it's negative where the shallower site is favoured. There is one Te atom to 115 Å² of the face, so neither state is the dilute bulk's. In a covered site the Te atom starts bonded to that site's H.", "eV": {"r²SCAN+rVV10": 0.99, "HSE06-D3(BJ)": 0.98, "rev-vdW-DF2": 0.94, "RPBE": 0.99}, "agreement": "The slab's 3 methods with dispersion agree on the sign, and span 0.05 eV, or 5% of r²SCAN+rVV10's value. RPBE, without dispersion, has the same sign as r²SCAN+rVV10."}, {"quantity": "segregation energy to the second atomic layer", "definition": "As for the value before, at this site.", "eV": {"r²SCAN+rVV10": -0.43, "HSE06-D3(BJ)": -0.43, "rev-vdW-DF2": -0.48, "RPBE": -0.62}, "agreement": "The slab's 3 methods with dispersion agree on the sign, and span 0.05 eV, or 12% of r²SCAN+rVV10's value. RPBE, without dispersion, has the same sign as r²SCAN+rVV10."}, {"quantity": "segregation energy to the third atomic layer", "definition": "As for the value before, at this site.", "eV": {"r²SCAN+rVV10": -0.1, "HSE06-D3(BJ)": -0.07, "rev-vdW-DF2": -0.16, "RPBE": -0.27}, "agreement": "The slab's 3 methods with dispersion agree on the sign, and span 0.09 eV. RPBE, without dispersion, has the same sign as r²SCAN+rVV10."}, {"quantity": "segregation energy to the fourth atomic layer", "definition": "As for the value before, at this site.", "eV": {"r²SCAN+rVV10": 0.05, "HSE06-D3(BJ)": 0.07, "rev-vdW-DF2": 0.02, "RPBE": 0.0}, "agreement": "The slab's 3 methods with dispersion agree on the sign, and span 0.05 eV."}, {"quantity": "segregation energy to the top atomic layer, with that site's H gone to the gas as ½ H₂", "definition": "The energy of the slab with a bare Te atom in its top layer and of half a H₂ molecule, less that of the wholly covered slab with the Te atom in the eighth atomic layer.", "eV": {"r²SCAN+rVV10": -1.54, "HSE06-D3(BJ)": -1.53, "rev-vdW-DF2": -1.46, "RPBE": -1.56}, "agreement": "The slab's 3 methods with dispersion agree on the sign, and span 0.08 eV, or 5% of r²SCAN+rVV10's value. RPBE, without dispersion, has the same sign as r²SCAN+rVV10."}], "notes": ["In HSE06-D3(BJ) the total moment of the state “Te in the eighth atomic layer” and the state “Te in the top atomic layer, without that site's H” doesn't fit the number of electrons, since levels are partly filled over the k-points. A state with a gap may lie lower in that method."], "states": {"about": "All of these are r²SCAN+rVV10's, unless a key names another method. An atom's number is its place in the cell, and a bonded neighbour is any atom within about 1.3 times the sum of the covalent radii, which at a saddle can be a mere contact. Bader's charges are left out where their basins were doubtful, and on a slab with covalent bonds between like atoms, where their signs can mislead. Löwdin's are on another scale, and are too positive by the electrons that their orbitals miss, as their mean shows. Atoms' moments are Hirshfeld's. A slab's gap and edges are those of the whole thin slab at its k-points, surface states and underside included, so they aren't the material's own. Those points omit Γ, so they can overstate even the slab's gap, and serve only to compare states. Where a molecule has no bound empty level, its LUMO is a state of its box. The dipole is the whole cell's, and is positive where its positive end is on top.", "each": [{"state": "Te in the top atomic layer", "formula": "Si₁₀₇H₁₈Te", "forms_relaxed_by_dft": 1, "bonded_neighbours_Å": {"Te5": "H125 1.68, Si18 2.63, Si14 2.63, Si17 2.66"}, "loewdin_charges_e": {"Te5": 0.51, "mean of all atoms": 0.04}, "gap_eV": {"r²SCAN+rVV10": 0.0, "HSE06-D3(BJ)": 0.0}, "dipole_e_Å": 0.46, "positions_Å": "Te5 2.04 5.48 23.73; Si14 1.93 2.94 23.08; Si17 -0.19 6.77 23.06; Si18 4.19 6.85 23.08; H125 2.15 5.42 25.41"}, {"state": "Te in the second atomic layer", "formula": "Si₁₀₇H₁₈Te", "forms_relaxed_by_dft": 2, "bonded_neighbours_Å": {"Te14": "Si1 2.63, Si5 2.63, Si2 2.63"}, "loewdin_charges_e": {"Te14": 0.25, "mean of all atoms": 0.04}, "gap_eV": {"r²SCAN+rVV10": 0.9, "HSE06-D3(BJ)": 1.29}, "band_edges_from_the_vacuum_eV": {"r²SCAN+rVV10": {"highest_filled": -4.47, "lowest_empty": -3.56}, "HSE06-D3(BJ)": {"highest_filled": -4.65, "lowest_empty": -3.36}}, "dipole_e_Å": 0.29, "positions_Å": "Si1 -0.22 2.09 24.15; Si2 4.07 2.09 24.15; Si5 1.92 5.80 24.15; Te14 1.93 3.33 25.03"}, {"state": "Te in the third atomic layer", "formula": "Si₁₀₇H₁₈Te", "forms_relaxed_by_dft": 2, "bonded_neighbours_Å": {"Te23": "Si31 2.61, Si32 2.61, Si28 2.62"}, "loewdin_charges_e": {"Te23": 0.28, "mean of all atoms": 0.04}, "gap_eV": {"r²SCAN+rVV10": 0.24, "HSE06-D3(BJ)": 0.43}, "band_edges_from_the_vacuum_eV": {"r²SCAN+rVV10": {"highest_filled": -4.75, "lowest_empty": -4.51}, "HSE06-D3(BJ)": {"highest_filled": -4.85, "lowest_empty": -4.41}}, "dipole_e_Å": -0.42, "positions_Å": "Te23 1.92 3.33 21.12; Si28 1.92 0.97 19.98; Si31 -0.12 4.51 19.98; Si32 3.97 4.51 19.98"}, {"state": "Te in the fourth atomic layer", "formula": "Si₁₀₇H₁₈Te", "forms_relaxed_by_dft": 2, "bonded_neighbours_Å": {"Te31": "Si23 2.64, Si26 2.65, Si22 2.65, Si40 2.73"}, "loewdin_charges_e": {"Te31": 0.33, "mean of all atoms": 0.04}, "gap_eV": {"r²SCAN+rVV10": 0.08, "HSE06-D3(BJ)": 0.14}, "band_edges_from_the_vacuum_eV": {"HSE06-D3(BJ)": {"highest_filled": -3.63, "lowest_empty": -3.49}}, "dipole_e_Å": 0.14, "positions_Å": "Si22 -2.16 3.17 20.99; Si23 2.13 3.21 20.97; Si26 0.02 6.94 20.99; Te31 -0.02 4.45 20.08; Si40 0.01 4.43 17.35"}, {"state": "Te in the eighth atomic layer", "formula": "Si₁₀₇H₁₈Te", "forms_relaxed_by_dft": 2, "bonded_neighbours_Å": {"Te68": "Si56 2.63, Si59 2.64, Si55 2.64, Si77 2.68"}, "loewdin_charges_e": {"Te68": 0.35, "mean of all atoms": 0.04}, "moments_muB": {"cell": -1.0, "Si77": -0.11}, "gap_eV": {"r²SCAN+rVV10": 0.0, "HSE06-D3(BJ)": 0.0}, "dipole_e_Å": -0.08, "positions_Å": "Si55 -0.21 2.05 14.68; Si56 4.07 2.09 14.69; Si59 1.96 5.82 14.68; Te68 1.92 3.33 13.81; Si77 1.93 3.33 11.13"}, {"state": "Te in the top atomic layer, without that site's H", "formula": "Si₁₀₇H₁₇Te", "forms_relaxed_by_dft": 1, "bonded_neighbours_Å": {"Te5": "Si18 2.60, Si14 2.60, Si17 2.60"}, "loewdin_charges_e": {"Te5": 0.23, "mean of all atoms": 0.04}, "gap_eV": {"r²SCAN+rVV10": 0.0, "HSE06-D3(BJ)": 0.0}, "dipole_e_Å": 0.29, "positions_Å": "Te5 1.98 5.52 24.25; Si14 1.94 3.18 23.11; Si17 -0.05 6.69 23.11; Si18 3.98 6.71 23.11"}, {"state": "H₂ in the gas", "formula": "H₂", "bonded_neighbours_Å": {"H1": "H2 0.74"}, "loewdin_charges_e": {"H1": 0.04, "mean of all atoms": 0.04}, "homo_lumo_gap_eV": {"r²SCAN+rVV10": 10.91, "HSE06-D3(BJ)": 11.48}}]}, "notes_on_the_results": {"doubts": ["As DFT relaxed the state “Te in the second atomic layer”, Te14–Si23 parted.", "As DFT relaxed the state “Te in the third atomic layer”, Si14–Te23 parted.", "The slab is bonded otherwise in the state “Te in the second atomic layer” than in “Te in the eighth atomic layer” (Te14–Si23 parted), so the energy between them includes that rebuilding.", "The slab is bonded otherwise in the state “Te in the third atomic layer” than in “Te in the eighth atomic layer” (Si14–Te23 parted), so the energy between them includes that rebuilding."]}, "run_times": ["r²SCAN+rVV10 relaxation in our DFT code, with the learned potential PET-MAD choosing the steps, 14 runs (125 to 126 atoms): 84 to 1,099 s each on 16 vCPUs (AMD EPYC, Intel Xeon).", "r²SCAN+rVV10 single point in our DFT code, with a search for lower electronic states, 14 runs (125 to 126 atoms): 140 to 1,028 s each on 16 vCPUs (AMD EPYC, AMD EPYC 9755, Intel Xeon, Intel Xeon 6975P-C).", "r²SCAN+rVV10 relaxation of a molecule in our DFT code, with the learned potential PET-MAD choosing the steps (2 atoms): 15 s on 8 vCPUs (AMD EPYC).", "r²SCAN+rVV10 single point of a molecule in our DFT code, with a search for lower electronic states (2 atoms): 18 s on 8 vCPUs (AMD EPYC).", "rev-vdW-DF2 single point in our DFT code, with a search for lower electronic states, 6 runs (125 to 126 atoms): 116 to 415 s each on 16 vCPUs (AMD EPYC, Intel Xeon).", "RPBE single point in our DFT code, with a search for lower electronic states, 6 runs (125 to 126 atoms): 93 to 402 s each on 16 vCPUs (AMD EPYC, Intel Xeon).", "HSE06-D3(BJ) single point in our DFT code, with a search for lower electronic states, 6 runs (125 to 126 atoms): 507 to 1,670 s each on 16 vCPUs (AMD EPYC, Intel Xeon).", "rev-vdW-DF2 single point of a molecule in our DFT code, with a search for lower electronic states (2 atoms): 9 s on 8 vCPUs (AMD EPYC).", "RPBE single point of a molecule in our DFT code, with a search for lower electronic states (2 atoms): 6 s on 8 vCPUs (AMD EPYC).", "HSE06-D3(BJ) single point of a molecule in our DFT code, with a search for lower electronic states (2 atoms): 9 s on 8 vCPUs (AMD EPYC).", "ωB97M-V single point of a molecule in our DFT code, with a search for lower electronic states (2 atoms): 22 s on 8 vCPUs (AMD EPYC)."]}